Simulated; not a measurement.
{"formula": "NaSn2(AsO4)3", "space_group": "R-3c", "property": "refractive index and optical absorption", "method": {"name": "r²SCAN by independent particles, moved to HSE06's gap, without excitons, local fields, phonons or spin–orbit coupling", "program": "dft", "known_error": "In our tests on 54 crystals with direct gaps over 1.2 eV, it missed the refractive index measured below the gap by 3% on average, while Abbe numbers were about a quarter too high, and absorption near the edge was often only half the measured."}, "notes": ["The remaining notes are on the crystal's structure and ground state.", "The gap in r²SCAN is typically 20 to 30% too narrow, by our tests."], "caution": "The crystal's structure or ground state is in some doubt; see the notes after the results.", "values": {"refractive_index_at_long_wavelengths": 1.67, "electronic_permittivity": 2.8, "refractive_index_at_589_nm": 1.69, "refractive_index_at_589_nm_by_polarisation": {"across c": 1.69, "along c": 1.71}, "birefringence_at_long_wavelengths": 0.019, "birefringence_at_589_nm": 0.019, "abbe_number": 44, "onset_of_direct_absorption_at_1_per_μm_eV": 5.23, "onset_above_band_gap_eV": 1.13, "onset_of_direct_absorption_at_10_per_μm_eV": 5.87, "direct_absorption_at_589_nm_per_μm": 0, "efficiency_of_an_ideal_solar_cell_0.5_μm_thick_by_direct_absorption_percent": 0.0}, "structure": {"cell": {"a": 9.017, "c": 22.728}, "sites": [["Na", "6b", 0, 0, 0], ["Sn", "12c", 0, 0, 0.1431], ["As", "18e", 0.2904, 0, 0.25], ["O", "36f", 0.0239, 0.1813, 0.9165], ["O", "36f", 0.0232, 0.2031, 0.1882]], "relaxed_in": "r²SCAN", "starting_structure": "a calculated one from the Materials Cloud three-dimensional crystals database, as copied in the data set Massive Atomic Diversity"}, "ground_state": {"method": "r²SCAN", "program": "dft", "energy_above_hull_meV_per_atom": 6, "magnetic_order": "none"}, "notes_on_the_results": {"notes": ["Every transition is moved up by 1.19 eV, which makes the least direct gap 4.11 eV, as in HSE06. That is also its band gap.", "The transition across r²SCAN's least direct gap, at Γ, is forbidden or nearly so: its Kane energy 2|p|²/m is under 0.01 eV. The first transition at that point whose mean Kane energy is 1 eV or more lies 1.13 eV higher.", "Direct absorption that is under 1 per μm, but can still matter in a thick piece, begins at the least direct gap of 4.11 eV.", "Some polarisation reaches 1 per μm at 5.22 eV, and at 5.42 eV all of them do, a spread of 0.20 eV. By axis, it is first reached at 5.22 eV across c and 5.42 eV along c.", "Up to 11 eV, the mean ε₂, smoothed by 0.1 eV, has a peak of 2.0 at 7.1 eV.", "The onsets share the error of HSE06's gap. In our tests on crystals other than halides to which it gave 4 to 6 eV, HSE06 missed 14 measured band gaps by 0.4 eV on average, nearly always too narrow, and 28 edges of absorption by as much, either way.", "The remaining notes are on the crystal's structure and ground state.", "The crystal lies 6 meV per atom above another structure of this formula, one built by analogy with a form of NaSn₂P₃O₁₂, in space group R-3."]}, "run_times": {"this_property": ["HSE06 single point with band energies (36 atoms, 16 k-points, bands at 2 k-points): 53 s on 16 vCPUs (AMD EPYC).", "r²SCAN single point with independent-particle optics (36 atoms, 3×3×3 k-mesh, 266 bands, k·p interpolation between the k-points): 2.2 min on 4 vCPUs (AMD EPYC).", "r²SCAN single point with independent-particle optics (36 atoms, 3×3×3 k-mesh, 1 k-point for the optics, 58 empty bands): 38 s on 4 vCPUs (AMD EPYC).", "Together these used 25 vCPU-minutes."]}}